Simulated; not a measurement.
{"formula": "AcHfIrO6", "space_group": "P312", "property": "relaxed structure and formation energy", "method": {"name": "r²SCAN", "program": "our DFT code", "known_error": "On oxides and halides in our tests, it missed measured formation enthalpies by 0.07 eV per atom and volumes by 1% on average."}, "notes": ["A learned potential took the relaxation's first steps, and DFT finished it. No distortion of lower symmetry was looked for, except any that an order of spins or orbitals brings, so the crystal may be unstable against one.", "The values with spin–orbit coupling rest on a further run, with no atom moved and the spins started along c. All the others leave it out. In our tests on six compounds, our DFT code and VASP differed by 0.01 eV per atom on average in the coupling's effect on the formation energy.", "The hull is built from a list of measured and predicted phases of these elements, in the same method. Most of those were relaxed by a learned potential and then loosely by DFT, which in a few left the potential's cell as it was.", "In our tests the cohesive energies of 22 transition metals missed by 0.4 eV per atom on average, and a compound carries its elements' errors in proportion.", "The formation energy is relative to fcc Ac, hcp Hf, fcc Ir and O₂ molecules.", "Our list of phases has no other structure of this formula, so none was compared.", "Actinium has no stable isotope, so this crystal is radioactive.", "Its gap is called direct or indirect in the zone of the magnetic cell, which is twice as large as the crystal's primitive cell and folds its bands.", "The magnetic orders were compared without spin–orbit coupling, which is strong on Ir, and can change which is lowest.", "r²SCAN can choose the wrong magnetic order, or give one to a crystal that really has none."], "caution": "Some of these results are doubtful; see the notes after them.", "structure": {"cell": {"a": 5.333, "c": 5.417}, "sites": [["Ac", "1a", 0, 0, 0], ["Hf", "1d", "1/3", "2/3", 0.5], ["Ir", "1f", "2/3", "1/3", 0.5], ["O", "6l", 0.3766, 0.0152, 0.707]], "relaxed_in": "r²SCAN", "before_relaxation": {"source": "a calculated one from the Alexandria database", "space_group": "P312", "cell": {"a": 5.376, "c": 5.418}, "sites": [["Ac", "1a", 0, 0, 0], ["Hf", "1d", "1/3", "2/3", 0.5], ["Ir", "1f", "2/3", "1/3", 0.5], ["O", "6l", 0.3736, 0.0129, 0.7073]]}}, "values": {"formation_energy_eV_per_atom": -2.594, "energy_above_hull_meV_per_atom": 72, "cohesive_energy_eV_per_atom": 6.38, "band_gap_eV": 0.45, "gap_is_direct": false, "least_direct_gap_eV": 0.47, "density_g_per_cm3": 8.63, "volume_Å3_per_atom": 14.83, "magnetic_order": "antiferromagnetic", "kind_of_order_is_decided_in_this_method": true, "net_moment_μB_per_formula_unit": 0.0, "formation_energy_with_spin_orbit_eV_per_atom": -2.607, "band_gap_with_spin_orbit_eV": 0.37, "dimensions_of_bonding": 3, "is_polar": false, "nearest_neighbours_Å": {"Ir–O": 1.98, "Hf–O": 2.08, "Ac–O": 2.53}, "neighbours": {"Ac": "6 O at 2.53 Å [AcO₆ octahedron, angles 85 to 97°]", "Hf": "6 O at 2.08 Å [HfO₆ octahedron, angles 79 to 95°]", "Ir": "6 O at 1.98 Å [IrO₆ octahedron, angles 84 to 95°]", "O": "1 Ir at 1.98 Å, 1 Hf at 2.08 Å (Ir–O–Hf 99°) and 1 Ac at 2.53 Å"}, "shortest_distances_of_other_pairs_Å": {"Hf–Ir": 3.08}, "lowest_mixture_of_other_formulas": [{"formula": "Ac2IrO6", "space_group": "P2_1/c", "share_of_atoms": 0.5, "formation_energy_eV_per_atom": -2.481, "structure_is_from": "Alexandria"}, {"formula": "HfO2", "space_group": "P2_1/c", "share_of_atoms": 0.333, "formation_energy_eV_per_atom": -3.802, "structure_is_from": "the Materials Project"}, {"formula": "IrO2", "space_group": "P4_2/mnm", "share_of_atoms": 0.167, "formation_energy_eV_per_atom": -0.949, "structure_is_from": "the Materials Project"}], "energy_above_that_mixture_meV_per_atom": 72}, "notes_on_the_results": {"notes": ["Through its 6 O, Ac shares corners with 6 Hf and 6 Ir. Through its 6 O, Hf shares edges with 3 Ir, and corners with 6 Ac. Through its 6 O, Ir shares edges with 3 Hf, and corners with 6 Ac.", "A distortion to a lower symmetry strains the crystal by up to 1.1% and shifts atoms by up to 0.06 Å, which is averaged out in the structure that is given. Before that averaging, Ir has 6 O (2 at 1.92, 2 at 2.00 and 2 at 2.01 Å).", "Spin–orbit coupling changes the gap by at most a third, and on average narrows the direct gaps by under a third of the least one, so the bands are taken not to be inverted by it.", "Without a U, the gap in r²SCAN of a compound with moments on an open d shell can be several times too narrow.", "By the formula's charges, its Ir has four 5d electrons, and in an octahedron spin–orbit coupling usually leaves such an ion with no moment (J = 0). So the real crystal may well have no moments on Ir, and no order of them. In our tests K₂OsBr₆ and Ba₂YIrO₆ kept their moments even with the coupling, though both are really non-magnetic (Warzanowski et al., doi:10.1103/PhysRevB.108.125120, 2023; and Hammerath et al., arXiv:1707.06027, 2017)."]}, "run_times": {"relaxation_and_ground_state": ["The learned potential PET-MAD, first guess at the structure, which DFT may not use (9 atoms): 14 s on 4 vCPUs (AMD EPYC).", "Our DFT code, r²SCAN single point, 20 runs: from 20 s (9 atoms, 150 k-points, light settings) to 4.7 min (18 atoms, 75 k-points, spin-polarised, light settings) on 4 vCPUs, summing to 28 min.", "Our DFT code, r²SCAN single point, 13 runs (spin-polarised): from 14 s (18 atoms, 96 k-points, light settings) to 20 min (36 atoms, 384 k-points) on 16 vCPUs, summing to 42 min.", "Our DFT code, r²SCAN relaxation, 3 runs (spin-polarised): from 3.5 min (9 atoms, 7×7×7 k-mesh, 5 steps) to 15 min (18 atoms, 147 k-points, 8 steps) on 16 vCPUs (Intel Xeon), summing to 27 min.", "Our DFT code, r²SCAN relaxation (36 atoms, 72 k-points, spin-polarised, 10 steps): 41 min on 32 vCPUs (Intel Xeon).", "Our DFT code, r²SCAN relaxation, with its SCF unconverged (36 atoms, 72 k-points, spin-polarised): 3.4 min on 16 vCPUs (AMD EPYC).", "Our DFT code, r²SCAN single point with band energies, 3 runs (18 atoms, spin-polarised): from 61 s (50 k-points, bands at 14 k-points) to 2.8 min (147 k-points, bands at 44 k-points) on 16 vCPUs, summing to 5.0 min.", "Our DFT code, r²SCAN+SOC single point with band energies, 2 runs (18 atoms, 50 k-points): 7.9 min (bands at 14 k-points) and 29 min (with a search for the band edges over many further k-points) on 16 vCPUs (Intel Xeon).", "Together these used 54 vCPU-hours."]}}